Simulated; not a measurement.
{"property": "capture of carriers at a defect's level", "host": "β-Si₃N₄", "formula": "Si3N4", "space_group": "P6_3/m", "defect": "a vacancy of N", "symbol": "v_N", "level": "(+1/0)", "lies_on": "site 1 of N's 2 kinds (3 Si at a mean 1.73 Å in the crystal)", "series": ["Capture at the levels of v_N in β-Si₃N₄", "Capture at the (+1/0) level of v_N in β-Si₃N₄, alone and with a neighbouring defect", "Capture at the (+1/0) level of defects on a site of N in β-Si₃N₄", "Capture at the (+1/0) level of a vacancy on an anion's site, in several hosts"], "method": "Every value is calculated by DFT, and not measured, in our plane-wave PAW DFT code. Each is under its method's name: the screened hybrid HSE06; DD-r²SCAN, which is r²SCAN with a share of 1/ε∞ = 0.248 of unscreened exact exchange; the middle-range hybrid HISS; or plain r²SCAN, whose gap is too narrow. The cell has 168 sites, on r²SCAN's lattice, with one mean-value k-point and smooth cutoffs centred on 480 eV (HSE06 and HISS) and 510 eV (DD-r²SCAN and r²SCAN). Each charge's start came from a search of many sites, shapes and spins in r²SCAN and HSE06, on an earlier build. HSE06 relaxed those starts. To find two states that a downhill path joins, one charge's structure is then given the other charge and relaxed. Each method relaxed both states at those spins, and followed each along the line through the minima, with closed shells kept unpolarised. Lower electronic states were searched for at both minima's structures, and not at the other points. The points take a looser SCF tolerance than the default, which moved a test's energy by under 0.2 meV. Where the carrier leaves its orbital on the defect, the difference of the two curves is extended as a straight line. Levels have Kumagai and Oba's correction (Phys. Rev. B 89, 195205), and count from that method's own band edges. The ions beyond the cell are added, as a second vibration that a point charge displaces, to the relaxation energies, Huang–Rhys factors, light, barriers and cross-sections. Cross-sections follow Alkauskas, Yan and Van de Walle (Phys. Rev. B 90, 075202), on each method's anharmonic curves. All take HSE06's electron–phonon coupling with the bands within 26 meV of the edge, uncorrected for the cell's charge, and a point charge's Sommerfeld factor at HSE06's harmonic mean mass. That analysis is by our own code. There is no spin–orbit coupling, dispersion term, vibrational entropy or narrowing of the gap by vibrations.", "lab_check": {"result": "This kind missed most of the marks that were set before it was compared with measurements. Only its levels passed. The figures are HSE06's, mostly for Si, Ge and GaN, and no gate oxide or silicon nitride was checked.", "levels": "Passed in HSE06 and DD-r²SCAN, and missed in the other two. 55 of 57 were found, and missed by 0.13 eV on average (10% of the gap), and by up to 0.67. DD-r²SCAN's missed by 0.13, HISS's by 0.18 and r²SCAN's by 0.28. Differences within a host missed by 0.14 eV, which is 90% of their mean size, though those over 0.2 eV had the right sign in 93% of pairs. The only three in oxides (Ga₂O₃ and ZnO) were all about 0.4 eV too shallow (34 to 71% of their depth). HSE06's gaps of GaN and AlN are 8% too narrow, and the other hybrids' 5 to 16% too wide. Oxides' gaps may be further off.", "relaxation_energies": "Missed. 20 were too large by 0.17 eV on average (53% of the measured mean), as an offset and not a factor, and the other hybrids' were larger still. In GaN about 0.07 eV of that comes from how the measured ones are defined. Changes within a host were good to 28%, and those over 0.1 eV had the right sign in 96% of pairs. Ten phonon energies were 37% too low, largely as they leave out the ions beyond the cell.", "light": "Missed. All 16 energies were too low, by 0.45 eV on average (17%; DD-r²SCAN's missed by 12% and HISS's by 11%) and by up to 1.3 in ZnO, though changes over 0.2 eV within a host all had the right sign. Ten widths in GaN were within 11% on average, but their order was unreliable.", "cross_sections": "Missed badly. 30 of 44 got a value. The 16 that release under three times their relaxation energy were off by a median factor of 10, and by up to 10⁵. The other 14 were off by a median factor of about 6,000, and by up to 10¹⁰ or more, nearly all too low, as were all 7 at attractive centres.", "barriers": "Missed. The cross-sections' own had a value for only 11, which missed by 0.02 eV on average, or as much as their size. Of the 16 classical barriers on the curves, 8 were under 0.1 eV, and the rest were 0.12 to 2.3 eV. So a high barrier or a small cross-section here doesn't show that the real capture is slow."}, "known_error": "A random sample, of 69 levels of 25 defects, was repeated in HSE06 in a cell about twice as large, at one k-point. In gaps over 2 eV the levels moved by 0.3% of the gap on average, the relaxation energies by 1.5% of their mean and the barriers by 5% of theirs. In narrower gaps those were 1.3%, 7% and 27%, the last mostly in a few cases. Cross-sections typically moved under twofold, but at worst by over 10⁵ (in Ge). By the later, fuller set of those repeats, about one in nine distances between the minima, and one in seven Huang–Rhys factors, moved by 10% or more. Searching 26 crossings in all coordinates changed their barriers by about 20% of their mean, and lowered 5 by over 0.1 eV. In a small cell, VASP's HSE06 repeated 172 sums of the two relaxation energies to 0.3% of their mean in the wider gaps, and to 0.5% in the narrower. In one more it ended in another electronic state, and was 55% higher. A barrier that rests on an extended curve is rough. Searching 61 defects again, with three times the random moves, found a lower state at 7 of their 183 stable charges (4%).", "definitions": "Q is the mass-weighted distance along the straight line from the higher charge's minimum (x = 0) to the lower's (x = 1). A charge's relaxation energy is its energy at the other's structure above its own minimum. Its phonon energy is from the cell's curvature along Q about that minimum, and its Huang–Rhys factor counts the phonons in its relaxation. A barrier on the curves is the least classical energy at which the two states meet, with the carrier at its band's edge. Tunnelling or a crossing off the line can make a real activation energy far lower, and a repulsive centre's field adds to it. Marcus's is (released − λ)²/4λ, for the mean relaxation energy λ, where the two are within twofold. A capture is inverted if it releases more than the final charge's relaxation energy. Light's energies are vertical ones, between the level and that band's edge. They're given where they lie in the gap and both charges keep the carrier on the defect, and don't show that it glows. A width is at half height, for a Gaussian. It takes one vibration along the line for all those in the cell, and so is narrower than they would give wherever soft and stiff ones both take part. A cross-section is for direct capture by many phonons alone, into one final structure, and is the coefficient over √(3kT/m), with the density-of-states mass. It leaves out capture through excited or hydrogen-like states, other vibrations, Auger capture and light, so a real one can be far larger. The carrier is taken to be in its band, though many oxides trap holes by themselves. A host's atom between the sites, with an empty site beside it, has sometimes just swung aside by about 1 Å, with its bonds whole. A small v is a vacancy.", "notes_with_values_in_HSE06_unless_they_name_another_method": ["Some of these results are doubtful; see the notes after them."], "band_gap_eV": {"HSE06": 5.77, "DD-r²SCAN": 6.95, "HISS": 6.62, "r²SCAN": 4.99}, "level_above_valence_band_eV": {"HSE06": 2.85, "DD-r²SCAN": 3.37, "HISS": 3.37, "r²SCAN": 2.22}, "distance_between_the_minima_u½Å": {"HSE06": 2.36, "DD-r²SCAN": 2.37, "HISS": 2.41, "r²SCAN": 2.31}, "longest_move_of_an_atom_Å": {"HSE06": 0.23, "DD-r²SCAN": 0.22, "HISS": 0.22, "r²SCAN": 0.23}, "part_of_each_relaxation_energy_from_ions_beyond_the_cell_eV": 0.21, "states": [{"charge": 1, "net_spin_μB": 0, "structure_in_HSE06": "A 3-fold site of N is empty.", "relaxation_energy_eV": {"HSE06": 1.03, "DD-r²SCAN": 1.06, "HISS": 1.09, "r²SCAN": 0.98}, "phonon_energy_meV": {"HSE06": 35, "DD-r²SCAN": 35, "HISS": 36, "r²SCAN": 34}, "Huang_Rhys_factor": {"HSE06": 25.0, "DD-r²SCAN": 26.0, "HISS": 27.0, "r²SCAN": 24.0}}, {"charge": 0, "net_spin_μB": 1, "structure_in_HSE06": "A 3-fold site of N is empty.", "relaxation_energy_eV": {"HSE06": 1.14, "DD-r²SCAN": 1.18, "HISS": 1.24, "r²SCAN": 1.09}, "phonon_energy_meV": {"HSE06": 41, "DD-r²SCAN": 42, "HISS": 42, "r²SCAN": 41}, "Huang_Rhys_factor": {"HSE06": 24.0, "DD-r²SCAN": 25.0, "HISS": 26.0, "r²SCAN": 23.0}}], "electron_capture": {"reaction": "v_N(+1) + e⁻ → v_N(0)", "centre": "attractive", "energy_released_eV": {"HSE06": 2.92, "DD-r²SCAN": 3.59, "HISS": 3.25, "r²SCAN": 2.77}, "barrier_rests_on_an_extended_curve_in": "HSE06, DD-r²SCAN, HISS and r²SCAN", "barrier_on_the_curves_eV": {"DD-r²SCAN": "1.2 to 1.9, by where the extension begins"}, "Marcus's_barrier_eV": {"HSE06": 0.77, "DD-r²SCAN": 1.36, "HISS": 0.93, "r²SCAN": 0.72}, "emitted_light_eV": {"HSE06": 1.78, "DD-r²SCAN": 2.41, "HISS": 2.01, "r²SCAN": 1.68}, "its_width_at_0_K_eV": {"HISS": 0.6}, "absorbed_light_that_frees_the_carrier_eV": {"HSE06": 3.95, "DD-r²SCAN": 4.64, "HISS": 4.35, "r²SCAN": 3.75}, "doubts_on_the_cross_section": "An attractive centre often captures much faster through its hydrogen-like states.", "direct_multiphonon_cross_section_at_300_K_cm²": {"HSE06": 1.7e-21, "HISS": 9.1e-23, "r²SCAN": 4.3e-21}, "its_range_among_the_hybrids_in_decades": 1.3, "in_HSE06": {"coupling_eV_per_u½Å": 0.0021, "coupling_taken_at": "v_N(0)", "Sommerfeld_factor_at_300_K": 14.0, "coefficient_at_300_K_cm³_per_s": 2.3e-14, "cross_section_cm²": {"150 K": 4.7e-22, "450 K": 8e-21}, "its_activation_energy_near_300_K_eV": 0.08}}, "hole_capture": {"reaction": "v_N(0) + h⁺ → v_N(+1)", "centre": "neutral", "energy_released_eV": {"HSE06": 2.85, "DD-r²SCAN": 3.37, "HISS": 3.37, "r²SCAN": 2.22}, "Marcus's_barrier_eV": {"HSE06": 0.72, "DD-r²SCAN": 1.13, "HISS": 1.04, "r²SCAN": 0.33}, "emitted_light_eV": {"HSE06": 1.82, "DD-r²SCAN": 2.31, "HISS": 2.28, "r²SCAN": 1.23}, "its_width_at_0_K_eV": {"HSE06": 0.54, "DD-r²SCAN": 0.55, "HISS": 0.55, "r²SCAN": 0.53}, "absorbed_light_that_frees_the_carrier_eV": {"HSE06": 3.99, "DD-r²SCAN": 4.54, "HISS": 4.61, "r²SCAN": 3.31}, "doubts_on_the_cross_section": "With the coupling at v_N(+1) instead, HSE06 gives 2.3e-22 cm², though that coupling may be another orbital's.", "direct_multiphonon_cross_section_at_300_K_cm²": {"HSE06": 3.9e-24, "DD-r²SCAN": "under 1e-24", "HISS": "under 1e-24", "r²SCAN": 5.3e-21}, "in_HSE06": {"coupling_eV_per_u½Å": 0.0061, "coupling_taken_at": "v_N(0)", "Sommerfeld_factor_at_300_K": 1.0, "coefficient_at_300_K_cm³_per_s": 4.5e-17, "cross_section_cm²": {"150 K": 1.4e-24, "450 K": 1.5e-23}, "its_activation_energy_near_300_K_eV": 0.07}}, "agreement_between_methods": {"the_level_lies": {"in the gap's lower half": "HSE06, DD-r²SCAN and r²SCAN", "in the gap's upper half": "HISS"}, "the_lower_barrier_on_the_curves_is": {"the electron's": "HSE06 and HISS", "neither, within 0.05 eV or both too high": "r²SCAN"}, "the_electron's_capture_is": {"inverted": "HSE06, DD-r²SCAN, HISS and r²SCAN"}, "the_hole's_capture_is": {"inverted": "HSE06, DD-r²SCAN, HISS and r²SCAN"}, "range_of_λ_among_the_hybrids_as_percent_of_its_mean": 7}, "atoms_in_HSE06": {"orbital_that_takes_the_carrier": "By Löwdin's projections at x = 0.5 and one k-point, which can make like atoms differ, it has 40% on Si1 (mostly p), 14% on Si3 (mostly p), 9% on Si2 (mostly p), 7% on N2 (mostly p) and 5% on N1 (mostly p), and 1% on the half of the atoms that is furthest from the defect.", "bonds_and_near_distances_that_change_most_Å_from_+1_to_0": ["Si2–Si3 3.004 → 2.589", "N3–Si3 1.719 → 1.793", "Si2–Si1 3.002 → 2.941", "Si2–N4 1.718 → 1.773", "Si2–N6 1.719 → 1.773", "Si1–Si3 3.003 → 3.054", "Si2–N1 1.719 → 1.764", "N5–Si3 1.718 → 1.752", "N7–Si3 1.718 → 1.752"], "shortest_distances_between_a_vacancy's_neighbours_Å": ["Si–Si 3.00 → 2.59 (3.00 in the perfect crystal)", "Si–Si 3.00 → 2.94 (3.00 in the perfect crystal)", "Si–Si 3.00 → 3.05 (3.00 in the perfect crystal)"], "columns": "atom | place at x = 0, in Å from the defect's middle | move to x = 1, in Å | moments at x = 0 and 1, in μB | Bader charges likewise", "nearest_atoms": ["Si1 | 1.60 0.67 0.00 | 0.07 0.08 0.00 | 0.00 0.36 | 2.59 2.36", "Si2 | -1.38 1.05 0.00 | 0.11 -0.20 0.00 | 0.00 0.11 | 2.60 2.37", "Si3 | -0.21 -1.72 0.00 | -0.11 0.16 0.00 | 0.00 0.12 | 2.60 2.38", "N1 | -2.75 0.01 0.00 | -0.09 0.03 0.00 | 0.00 0.05 | -2.37 -2.38", "N2 | 1.38 2.38 0.00 | 0.13 0.09 0.00 | 0.00 0.08 | -2.37 -2.39", "N3 | 1.37 -2.39 0.00 | -0.05 0.10 0.00 | 0.00 0.00 | -2.37 -2.36", "N4 | -1.38 1.97 1.45 | 0.05 -0.06 -0.03 | 0.00 0.00 | -2.38 -2.38", "N5 | -1.02 -2.18 1.45 | -0.02 -0.03 0.01 | 0.00 0.02 | -2.38 -2.38", "N6 | -1.38 1.97 -1.45 | 0.05 -0.06 0.03 | 0.00 0.00 | -2.38 -2.38", "N7 | -1.02 -2.18 -1.45 | -0.02 -0.03 -0.02 | 0.00 0.02 | -2.38 -2.38"]}, "curves_in_HSE06": {"columns": "x | Q in u½Å | the cell's energy in eV above its own minimum, of v_N(+1) | of v_N(0). Brackets mark a point that the curve leaves out, as one charge's electrons are changing their state there or before it, and a dash one that wasn't obtained.", "points": ["-1.80 | -4.25 | 2.604 | –", "-1.33 | -3.13 | 1.403 | –", "-0.87 | -2.05 | 0.601 | –", "-0.42 | -0.98 | 0.138 | (1.155)", "0.00 | 0.00 | 0.000 | (0.933)", "0.25 | 0.59 | 0.050 | 0.550", "0.50 | 1.18 | 0.201 | 0.255", "0.75 | 1.77 | 0.457 | 0.067", "1.00 | 2.36 | 0.824 | 0.000", "1.37 | 3.22 | 1.585 | 0.163", "1.69 | 3.99 | 2.527 | 0.631", "2.00 | 4.72 | 3.720 | 1.437", "2.30 | 5.42 | 5.235 | 2.647"]}, "host_crystal": {"primitive_cell_Å": ["0.0000 0.0000 -2.9061", "3.8027 -6.5865 0.0000", "-7.6055 0.0000 0.0000"], "supercell_matrix": [[0, 2, 1], [0, 1, -1], [-4, -1, 0]], "nearest_image_Å": 13.2, "means_over_directions_in_r²SCAN": {"optical_permittivity": 4.02, "static_permittivity": 7.75, "mean_longitudinal_optical_phonon_meV": 130}, "masses_of_one_band_and_valley_in_HSE06": {"electron": {"density_of_states": 0.71, "harmonic_mean": 0.47}, "hole": {"density_of_states": 1.0, "harmonic_mean": 0.96}}}, "notes_on_the_results": {"notes_with_values_in_HSE06_unless_they_name_another_method": ["In HSE06, DD-r²SCAN and r²SCAN the carrier changes its orbital on the defect between the minima. The curves keep to one orbital, so barriers beyond that change are less sure.", "In DD-r²SCAN the range of the electron's barrier includes an extension from a point at which two orbitals seem to mix, which tends to be too high."]}, "run_times": ["HSE06 relaxation and search for lower electronic states in our DFT code, 3 runs (167 atoms): 15 to 24 s each on one H200.", "HSE06 in our DFT code: both charges' relaxations, the points of both curves, and the searches for lower electronic states (167 atoms): 147 s on one H200.", "HSE06 relaxation of the perfect supercell, and band edges in the primitive cell, in our DFT code (168 atoms): 27 s on one H200.", "HSE06 electron–phonon couplings with the band edges in our DFT code (167 atoms): 76 s on one H200.", "DD-r²SCAN in our DFT code: both charges' relaxations, the points of both curves, and the searches for lower electronic states (167 atoms): 165 s on one H200.", "DD-r²SCAN relaxation of the perfect supercell, and band edges in the primitive cell, in our DFT code (168 atoms): 17 s on one H200.", "HISS in our DFT code: both charges' relaxations, the points of both curves, and the searches for lower electronic states (167 atoms): 172 s on one H200.", "HISS relaxation of the perfect supercell, and band edges in the primitive cell, in our DFT code (168 atoms): 37 s on one H200.", "r²SCAN in our DFT code: both charges' relaxations, the points of both curves, and the searches for lower electronic states (167 atoms): 325 s on 32 vCPUs (AMD EPYC).", "r²SCAN relaxation of the perfect supercell, and band edges in the primitive cell, in our DFT code (168 atoms): 12 s on 32 vCPUs (AMD EPYC)."]}